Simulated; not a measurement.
{"formula": "NaSrVO4", "space_group": "P2_1/c", "property": "Bader charges", "method": {"name": "r²SCAN, with Bader's analysis of the density", "program": "our DFT code", "known_error": "In our tests on over 100 crystals, our DFT code's and VASP's mean charges of an element differed by 0.01 e in the median, and by about 0.3 e at most, in perchlorates, where our DFT code's match a calculation with all the electrons."}, "notes": ["Sites are numbered by element in the order of the structure's list, and are given only where an element's atoms differ by 0.05 e or more.", "A Bader charge is not an oxidation state: in a salt it's usually smaller, and in an alloy it also counts how the atoms share the space.", "Our own script averages the atoms' charges, and gives any maximum of the density on a bond between two like atoms of a non-metal or metalloid to those atoms.", "The remaining notes are on the crystal's structure and ground state.", "In a chromate or an alkali metal's vanadate, the gap in r²SCAN can be too wide, as four were by 15 to 23% in our tests."], "values": {"mean_charges_e": {"Na": 0.89, "Sr": 1.65, "V": 2.21, "O": -1.19}, "charges_of_unlike_sites_e": {"O1": -1.22, "O2": -1.19, "O3": -1.15, "O4": -1.19}, "mean_basin_volumes_Å3": {"Na": 9.0, "Sr": 16.3, "V": 7.5, "O": 16.8}}, "structure": {"cell": {"a": 5.709, "b": 7.198, "c": 10.891, "beta": 116.76}, "sites": [["Na", "4e", 0.2073, 0.1715, 0.4255], ["Sr", "4e", 0.4844, 0.0053, 0.2023], ["V", "4e", 0.1503, 0.7288, 0.4204], ["O", "4e", 0.1739, 0.2429, 0.6965], ["O", "4e", 0.2171, 0.6896, 0.0807], ["O", "4e", 0.2232, 0.0008, 0.936], ["O", "4e", 0.3606, 0.6636, 0.8699]], "relaxed_in": "r²SCAN", "starting_structure": "a calculated one from the Open Quantum Materials Database"}, "ground_state": {"method": "r²SCAN", "program": "our DFT code", "energy_above_hull_meV_per_atom": 0, "magnetic_order": "none"}, "run_times": {"this_property": ["Our DFT code, r²SCAN single point with Bader charges (28 atoms, 108 k-points): 23 s on 16 vCPUs (Intel Xeon)."]}}